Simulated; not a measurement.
{"formula": "K3Cu2NiF9", "space_group": "C2", "property": "electric field gradients and quadrupole couplings", "method": {"name": "r²SCAN+U (U = 3 eV on Cu and 2.4 eV on Ni)", "program": "our DFT code", "known_error": "In our tests on 74 crystals, none a known magnet or with a U, 83 quadrupole couplings lay typically 10% from the measured ones, but small ones can be far off, and in four salts with nearly degenerate d orbitals Fe's Mössbauer splittings were mostly 1.6 to 3 times too large."}, "notes": ["The gradients are for atoms at rest. Vzz is the tensor's principal value of largest size. A coupling is the size of eQVzz/h, for the isotope's tabulated quadrupole moment Q (Stone, IAEA, INDC(NDS)-0833, 2021). A site's number counts its element's sites in the structure's order.", "The gradient at Ni is less sure than the known error says. In our repeats of gradients over 0.3 × 10²¹ V/m² that passed our other checks, our DFT code's and VASP's sizes differed by over a quarter at 17 of 48 sites of Ni and 12 of 44 of Ir, against 4% of all others.", "The gradients are those of the magnetic state, whose order, uneven filling of the orbitals or slight distortion can give a site a gradient or an asymmetry that the structure's symmetry forbids. Where it makes a site's atoms differ, the largest is given. An NQR line leaves out the hyperfine field of that order, which would split it.", "The remaining notes are on the crystal's structure and ground state.", "In our tests on five chlorides and bromides, the gap in r²SCAN with a U was up to 1.5 eV too narrow. We have tested no fluoride, whose gap may be several eV too narrow.", "r²SCAN+U can choose the wrong magnetic order, or give one to a crystal that really has none.", "Where Cu is beyond divalent, the gap and the moments can be false: r²SCAN with a U gave both to LaCuO₃, whose films are paramagnetic metals (Wang et al., arXiv:2504.07369, 2025).", "With a U, an order of the d orbitals can distort a crystal far more than it really does."], "caution": "Some of these results are doubtful; see the notes after them.", "structure": {"cell": {"a": 9.786, "b": 5.747, "c": 6.987, "beta": 90.95}, "sites": [["K", "2a", 0, 0, 0], ["K", "4c", 0.1674, 0.5155, 0.6661], ["Cu", "4c", 0.1647, 0.5045, 0.169], ["Ni", "2b", 0, 0.0216, 0.5], ["F", "2a", 0, 0.4864, 0], ["F", "4c", 0.0786, 0.7826, 0.3344], ["F", "4c", 0.0847, 0.2765, 0.3346], ["F", "4c", 0.1696, 0.0204, 0.6647], ["F", "4c", 0.243, 0.7218, 0.0013]], "relaxed_in": "r²SCAN+U (U = 3 eV on Cu and 2.4 eV on Ni)", "starting_structure": "a calculated one from the Alexandria database"}, "values": {"sites": {"K1": {"Vzz_1e21_V_per_m2": -0.27, "asymmetry": 0.05, "isotope": "39K", "quadrupole_coupling_size_MHz": 0.393, "highest_NQR_line_MHz": 0.197}, "K2": {"Vzz_1e21_V_per_m2": 0.41, "asymmetry": 0.9, "isotope": "39K", "quadrupole_coupling_size_MHz": 0.597, "highest_NQR_line_MHz": 0.337}, "Cu": {"Vzz_1e21_V_per_m2": -23.6, "asymmetry": 0.86, "Vzz_axis": "at 89° to its shortest bond (to F)", "isotope": "63Cu", "quadrupole_coupling_size_MHz": 126, "highest_NQR_line_MHz": 70.2}, "Ni": {"Vzz_1e21_V_per_m2": 0.45, "asymmetry": 0.44, "isotope": "61Ni", "quadrupole_coupling_size_MHz": 1.76, "highest_NQR_line_MHz": 0.906}, "F1": {"Vzz_1e21_V_per_m2": 12.0, "asymmetry": 0.01}, "F2": {"Vzz_1e21_V_per_m2": 8.91, "asymmetry": 0.01}, "F3": {"Vzz_1e21_V_per_m2": 12.4, "asymmetry": 0.03}, "F4": {"Vzz_1e21_V_per_m2": 11.5, "asymmetry": 0.02}, "F5": {"Vzz_1e21_V_per_m2": 11.0, "asymmetry": 0.04}}}, "ground_state": {"method": "r²SCAN+U", "program": "our DFT code", "energy_above_hull_meV_per_atom": 10, "magnetic_order": "antiferromagnetic"}, "notes_on_the_results": {"notes": ["By Löwdin's projections, Cu's d orbitals hold 9.16 electrons, and dxy + dx²−y² − (dxz + dyz)/2 − dz² is −0.71, with z along the axis of Vzz. These counts move charge from anions to cations, so they compare only between sites with like neighbours, and to about 0.03 electron. A positive imbalance makes Vzz more positive, but uneven p orbitals, which aren't counted, often outweigh it.", "Where the asymmetry is near 1, Vzz's sign and axis say little.", "The remaining notes are on the crystal's structure and ground state.", "The crystal's relaxation began in space group P-3m1 with 15 atoms in the primitive cell, and didn't keep that symmetry.", "In rougher runs, whose k-points may differ, another magnetic order lies only 2.5 meV per Cu or Ni atom above the one that is given, and has a gap in r²SCAN+U that is about 0.3 eV narrower.", "The electrons with a U may settle in several states, and this is the lowest that a search found in this cell."]}, "run_times": {"this_property": ["Our DFT code, r²SCAN+U single point with electric field gradients (30 atoms, 96 k-points, spin-polarised): 57 s on 16 vCPUs (Intel Xeon).", "Our DFT code, r²SCAN+U single point (30 atoms, 96 k-points, spin-polarised): 94 s on 16 vCPUs (Intel Xeon).", "Together these used 40 vCPU-minutes."]}}